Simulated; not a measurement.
{"formula": "LiNbO3", "space_group": "R3c", "property": "the electronic and static permittivities, Born charges and optical vibrations at Γ", "method": {"name": "a repeat of the dielectric response, starting from the crystal as relaxed in r²SCAN", "program": "VASP 6.6.1", "run_in": "r²SCAN", "the_first_calculation_was_run_in": "r²SCAN", "as_run": ["VASP calculated the response to a field from finite fields, and the vibrations at Γ from displacements in r²SCAN, for the crystal as our DFT code relaxed it."], "by_quantity": ["birefringence: r²SCAN, of the electrons alone, at long wavelengths; in size", "refractive index: r²SCAN, of the electrons alone, at long wavelengths"], "the_first_calculation_in_general": "Perturbation theory gives the electronic permittivity and, except in most magnets, the Born charges. Where it can't take the ground state's functional, another stands in. Harmonic vibrations give the ions' part. Against measurements, r²SCAN's electronic permittivity was typically 5% off (HSE06's 2%), at worst 31% high or 66% low, and the top frequency 3%. Across 120 crystals, r²SCAN's static permittivity was typically 4% off below 20, and 21% above. Our DFT code gives the electrons' response and force constants. A repeat uses VASP. Our own scripts take slopes where runs give only forces or Berry phases, impose symmetry and sum rules, find the modes, and apply Gonze and Lee's formulas.", "caveats": ["VASP's response to a field is on a fixed k-mesh, and unlike our DFT code's has no test of its own error."]}, "notes": ["VASP calculated the response to a field from finite fields, and the vibrations at Γ from displacements in r²SCAN, for the crystal as our DFT code relaxed it.", "VASP's response to a field is on a fixed k-mesh, and unlike our DFT code's has no test of its own error. We set its finite fields up to 2.5 times as strong as those from which VASP warns of tunnelling."], "structure": {"cell": {"a": 5.138, "c": 13.885}, "sites": [["Li", "6a", 0, 0, 0], ["Nb", "6a", 0, 0, 0.218], ["O", "18b", 0.0448, 0.3436, 0.281]], "relaxed_in": "r²SCAN", "starting_structure": "a measured one from the Crystallography Open Database"}, "values": {"electronic_permittivity": 4.88, "static_permittivity": 33.6, "refractive_index": 2.209, "birefringence": 0.061, "lowest_optical_vibration_at_Γ_in_cm⁻¹": 157, "highest_vibration_at_Γ_without_the_longitudinal_shift_in_cm⁻¹": 890, "highest_vibration_at_Γ_with_the_longitudinal_shift_in_cm⁻¹": 890}, "notes_on_the_results": {"notes": ["Electronic permittivity ε∞, with the ions held: 4.97 in the plane of a and b and 4.70 along c, with a mean of 4.88. Well below the gap and above the vibrations, the mean gives a refractive index of 2.209, and the birefringence is 0.061, with the lower index for a field along c.", "Born charges in e, as means over directions: Li +1.14, Nb +6.88, O −2.67 (principal values −5.09, −1.56 and −1.37). For a shift and a field along c they are +1.03, +6.42 and −2.48.", "Static permittivity, with the ions free and the cell held: 38.4 in the plane of a and b and 24.0 along c, with a mean of 33.6. Of the 28.7 that the ions add to the mean, 12.7 comes from the vibration at 157 cm⁻¹ (kinetic energy 70% O and 26% Nb), 5.48 from that at 251 cm⁻¹ (66% O, 19% Nb and 15% Li) and 3.96 from that at 268 cm⁻¹ (87% O). The polar vibrations' mean frequency, weighted by what each adds and taken over inverse squares, is 202 cm⁻¹.", "Optical vibrations at Γ, without the longitudinal shift, run from 157 to 890 cm⁻¹, and number 27. The lowest one's kinetic energy is 70% O and 26% Nb, and the highest one's 99% O. With the field that a long polar wave brings, the polar vibrations reach 864 cm⁻¹ at most, so the highest frequency is still the 890 of one that isn't polar."]}, "run_times": {"this_calculation": ["VASP, r²SCAN finite-field permittivity and Born charges with their ground state (10 atoms, 4×4×4 k-mesh): 41 min on 16 vCPUs (AMD EPYC).", "VASP, r²SCAN forces in one displaced cell for Γ phonons, 10 runs (10 atoms, 108 k-points): 69 s to 2.9 min each on 16 vCPUs, summing to 16 min.", "Together these used 15 vCPU-hours."]}}